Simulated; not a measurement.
{"formula": "HfB2", "space_group": "P6/mmm", "property": "relaxed structure and ground state", "method": {"name": "revPBE", "program": "dft", "in_general": "The crystal is relaxed with density functional theory in a plane-wave PAW code, using revPBE, a GGA functional, with spin. DFT starts from a learned potential's guess (PET-MAD or PET-OMat) where that lies near the starting structure, and from the starting structure too where the guess goes far. A few collinear magnetic orders are tried wherever a moment survives, and the relaxation keeps the starting symmetry unless such an order lowers it. All this is at 0 K, for perfectly ordered crystals, without zero-point energy, spin–orbit coupling, a Hubbard U or long-range dispersion forces."}, "structure": {"cell": {"a": 3.158, "c": 3.502}, "sites": [["Hf", "1a", 0, 0, 0], ["B", "2d", "1/3", "2/3", 0.5]], "relaxed_in": "revPBE", "starting_structure": "a measured one from the Crystallography Open Database", "before_relaxation": {"space_group": "P6/mmm", "cell": {"a": 3.14, "c": 3.48}, "sites": [["Hf", "1a", 0, 0, 0], ["B", "2d", "1/3", "2/3", 0.5]]}}, "values": {"volume_Å3_per_atom": 10.09, "density_g_per_cm3": 10.98, "formation_energy_eV_per_atom": -0.988, "band_gap_eV": 0.0, "magnetic_order": "none"}, "measured": ["Measured at an unlisted temperature: a = 3.140 Å and c = 3.480 Å (Holleck, Journal of Nuclear Materials, 1967; COD 1510711). The relaxed volume is 1.8% larger."], "notes_on_the_results": {"notes": ["Relaxed HfB₂: space group P6/mmm, 3 atoms in the primitive cell, 10.09 Å³ per atom, 10.98 g/cm³", "Neighbours: Hf has 12 B at 2.53 Å and 8 Hf (6 at 3.16 and 2 at 3.50 Å). B has 3 B at 1.82 Å and 6 Hf at 2.53 Å.", "Formation energy: −0.988 eV per atom, from hcp Hf (space group P6_3/mmc) and α-rhombohedral B (space group R-3m).", "Magnetism: no moments. No lower state came from starting with parallel spins.", "Band gap (revPBE): none, so it is a metal. Its electrons could fill whole bands, but these overlap the next by at least 1.24 eV. The density of states at the Fermi level, averaged over about 0.1 eV, is 0.09 per eV per atom."]}, "run_times": {"this_calculation": ["revPBE single point, 4 runs (3 atoms): from 1 s (448 k-points, spin-polarised) to 3 s (1,210 k-points, spin-polarised, light settings) on 4 vCPUs (AMD EPYC), summing to 7 s.", "revPBE relaxation, 2 runs (3 atoms, 5 steps): 4 s (1,584 k-points) and 20 s (8,379 k-points) on 4 vCPUs (AMD EPYC).", "revPBE single point with band energies (3 atoms, 1,617 k-points, bands at 500 k-points): 3 s on 4 vCPUs (AMD EPYC).", "Together these used 2.3 vCPU-minutes."]}}